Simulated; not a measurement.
{"material": "amorphous B₀.₆Ga₀.₄O₁.₅ on InAs", "family": "amorphous insulators on silicon, germanium and other cubic channels", "design": {"channel": "InAs", "host": "B", "guest": "Ga", "share": 0.4, "nitrogen": 0}, "what": "one periodic stack of amorphous B₀.₆Ga₀.₄O₁.₅ and InAs(001), with two interfaces", "formula": "Ga31In48As40B47O129", "method": "A stack is periodic, with two abrupt interfaces on InAs(001), and has no native oxide, interlayer, hydrogen or fixed charge. Both of the channel's faces end in In. The insulator has just enough extra anions to take the electrons of the faces' cut bonds. The insulator was melted and quenched between the faces by the learned potential PET-MAD, with every mass set to 25 u, under restraints that keep the channel whole, its back bonds free of anions, the anions apart and the film unpolarised. Then r²SCAN relaxed it for up to about eight steps at one k-point, with the channel's inner planes held, and lined up the two sides by the potentials at their atoms. The insulator's edges are medians over 6 cells of the glass alone, which PET-MAD quenched and r²SCAN relaxed. They are from PBE0 with 1/ε∞ of exact exchange, in one snapshot of PET-MAD's zero-point and 300 K vibrations. The channel's edges are HSE06's at r²SCAN's lattice, with the valence edge raised as spin–orbit coupling raises r²SCAN's. The code is our DFT code, but for the channel's lattice and spin–orbit shift and the glass's ε∞, which are VASP's.", "check_against_measurements": {"summary": "This method failed its check, against internal photoemission from one group on 12 channels and photoemission from seven groups on silicon. Between channels, a change in the insulator's conduction edge over the channel's valence edge was 0.68 eV off (root mean square), where 0.5 was allowed and predicting no change gives 0.70. A change of insulator was 0.69 eV off for electrons, against 0.64, and 0.87 for holes, against 0.92. Without silica, both were about twice as far off as predicting no change. Against internal photoemission, the conduction edges of insulators other than silica lay 0.5 eV too low on silicon, on average, and 0.5 eV too high on germanium. Barriers for holes were 0.7 eV too high on average, and Al₂O₃'s and HfO₂'s on silicon 0.9 to 2.3 eV too high. Nine of the alloy channels weren't compared, SiGe among them. The channel's gap, which the barrier for electrons subtracts, is unchecked, as are the density, the permittivity and the bonds.", "properties": {}}, "caveats": ["The potential feels no long-range field, and it sets where the ions near the interface end up, and so the interface's dipole. Melting eight pairs again in r²SCAN moved their mean barriers by up to 0.7 eV, and the standard errors leave that out.", "A stack has a gap if r²SCAN gives it over 0.3 eV at its one k-point. The others are averaged in, and the mean is unsound if they are the majority.", "By our own rule, a cell is partly crystallised if its cations' strongest Bragg peak is over half a perfect crystal's. Glassy ones have 0.15 to 0.4 of it, and some lie between.", "The hybrid's gaps of these glasses can miss those of real films by about 2 eV either way. Silica's is 9.9 eV against a measured 8.9 (Afanas'ev and Stesmans, 2000)."], "this_stack": {"electron_barrier_ev": 3.49, "hole_barrier_ev": 3.625, "r2scan_gap_at_one_k_point_ev": 1.297}, "mean_of_all_stacks": {"electron_barrier_ev": 3.417, "hole_barrier_ev": 3.695, "percent_with_a_gap": 100.0}, "partly_crystallised": false, "strongest_bragg_peak_of_the_cations": 0.109, "mean_atom_of_the_channel_faces": {"bonds_to_insulator_anions": 2.938, "bonds_to_insulator_cations": 0.188, "bonds_along_the_face": 0.0, "share_with_under_four_bonds": 0.0}, "largest_force_left_ev_angstrom": 0.039, "quench_ps": 14.1, "structure_from_learned_potential": {"lattice_angstrom": [[12.219, 0.0, 0.0], [0.0, 12.219, 0.0], [0.0, 0.0, 36.099]], "sites_fractional": [["In", 0.021, 0.0195, 0.4255], ["In", 0.2344, 0.2747, 0.4263], ["In", 0.0105, 0.4948, 0.4229], ["In", 0.2251, 0.7265, 0.4124], ["In", 0.5284, 0.0456, 0.4238], ["In", 0.7965, 0.244, 0.4245], ["In", 0.5213, 0.4959, 0.42], ["In", 0.7335, 0.7625, 0.4141], ["As", 0.1273, 0.3843, 0.3742], ["As", 0.3701, 0.1408, 0.3844], ["As", 0.1264, 0.8856, 0.3787], ["As", 0.3847, 0.6233, 0.3804], ["As", 0.6437, 0.3611, 0.3833], ["As", 0.8991, 0.1273, 0.3748], ["As", 0.6128, 0.8958, 0.3777], ["As", 0.8765, 0.6287, 0.3829], ["In", 0.0087, 0.2584, 0.3338], ["In", 0.2591, 0.009, 0.3389], ["In", 0.9994, 0.7527, 0.3387], ["In", 0.2585, 0.5067, 0.3361], ["In", 0.502, 0.2523, 0.3396], ["In", 0.7566, 0.0073, 0.3373], ["In", 0.4998, 0.7536, 0.3374], ["In", 0.7522, 0.5012, 0.3398], ["As", 0.125, 0.125, 0.2962], ["As", 0.375, 0.375, 0.2962], ["As", 0.125, 0.625, 0.2962], ["As", 0.375, 0.875, 0.2962], ["As", 0.625, 0.125, 0.2962], ["As", 0.875, 0.375, 0.2962], ["As", 0.625, 0.625, 0.2962], ["As", 0.875, 0.875, 0.2962], ["In", 0.0, 0.0, 0.2539], ["In", 0.25, 0.25, 0.2539], ["In", 0.0, 0.5, 0.2539], ["In", 0.25, 0.75, 0.2539], ["In", 0.5, 0.0, 0.2539], ["In", 0.75, 0.25, 0.2539], ["In", 0.5, 0.5, 0.2539], ["In", 0.75, 0.75, 0.2539], ["As", 0.125, 0.375, 0.2115], ["As", 0.375, 0.125, 0.2115], ["As", 0.125, 0.875, 0.2115], ["As", 0.375, 0.625, 0.2115], ["As", 0.625, 0.375, 0.2115], ["As", 0.875, 0.125, 0.2115], ["As", 0.625, 0.875, 0.2115], ["As", 0.875, 0.625, 0.2115], ["In", 0.0, 0.25, 0.1692], ["In", 0.25, 0.0, 0.1692], ["In", 0.0, 0.75, 0.1692], ["In", 0.25, 0.5, 0.1692], ["In", 0.5, 0.25, 0.1692], ["In", 0.75, 0.0, 0.1692], ["In", 0.5, 0.75, 0.1692], ["In", 0.75, 0.5, 0.1692], ["As", 0.125, 0.125, 0.1269], ["As", 0.375, 0.375, 0.1269], ["As", 0.125, 0.625, 0.1269], ["As", 0.375, 0.875, 0.1269], ["As", 0.625, 0.125, 0.1269], ["As", 0.875, 0.375, 0.1269], ["As", 0.625, 0.625, 0.1269], ["As", 0.875, 0.875, 0.1269], ["In", 0.0053, 0.9935, 0.0847], ["In", 0.2459, 0.2547, 0.0839], ["In", 0.0051, 0.4945, 0.0845], ["In", 0.2532, 0.7499, 0.0845], ["In", 0.5005, 0.9993, 0.0844], ["In", 0.7544, 0.2469, 0.0838], ["In", 0.5003, 0.5036, 0.0846], ["In", 0.7388, 0.7631, 0.0854], ["As", 0.1292, 0.3784, 0.0383], ["As", 0.3781, 0.1329, 0.0432], ["As", 0.1484, 0.8894, 0.041], ["As", 0.3711, 0.6206, 0.0402], ["As", 0.6433, 0.396, 0.0432], ["As", 0.8703, 0.1077, 0.0433], ["As", 0.5985, 0.859, 0.0414], ["As", 0.8808, 0.6393, 0.0489], ["In", 0.0045, 0.2302, 0.0059], ["In", 0.2825, 0.0145, 0.9909], ["In", 0.0318, 0.7369, 0.0111], ["In", 0.2482, 0.5154, 0.9912], ["In", 0.5029, 0.2766, 0.0095], ["In", 0.7178, 0.9957, 0.0049], ["In", 0.4583, 0.7329, 0.9858], ["In", 0.7551, 0.5393, 0.0021], ["O", 0.9407, 0.6366, 0.8947], ["O", 0.5457, 0.6863, 0.5356], ["Ga", 0.007, 0.9333, 0.8444], ["B", 0.5637, 0.4208, 0.657], ["O", 0.4756, 0.7698, 0.8137], ["Ga", 0.7882, 0.8861, 0.8591], ["O", 0.5455, 0.7975, 0.941], ["O", 0.1251, 0.3604, 0.6401], ["O", 0.8516, 0.3691, 0.5137], ["O", 0.6188, 0.8137, 0.6531], ["O", 0.076, 0.7997, 0.6146], ["O", 0.8828, 0.0848, 0.4569], ["O", 0.8113, 0.4761, 0.5899], ["B", 0.8926, 0.5523, 0.5989], ["O", 0.7001, 0.0864, 0.4377], ["Ga", 0.0174, 0.5894, 0.9347], ["B", 0.1317, 0.9563, 0.6937], ["Ga", 0.2074, 0.8293, 0.637], ["B", 0.9229, 0.4131, 0.9561], ["O", 0.5233, 0.4335, 0.6202], ["Ga", 0.4751, 0.8672, 0.6425], ["O", 0.1404, 0.1278, 0.4508], ["O", 0.2311, 0.1591, 0.8453], ["O", 0.5984, 0.2855, 0.5276], ["Ga", 0.7493, 0.925, 0.7323], ["O", 0.9797, 0.853, 0.4587], ["B", 0.8739, 0.9384, 0.5468], ["Ga", 0.6609, 0.5085, 0.6092], ["Ga", 0.9061, 0.9115, 0.9383], ["O", 0.0635, 0.0517, 0.5067], ["O", 0.6493, 0.651, 0.9808], ["O", 0.0696, 0.0527, 0.7039], ["O", 0.1209, 0.382, 0.8763], ["O", 0.9387, 0.8911, 0.5738], ["B", 0.5351, 0.6087, 0.5654], ["B", 0.3337, 0.3509, 0.9473], ["O", 0.305, 0.676, 0.5143], ["O", 0.317, 0.6437, 0.9518], ["O", 0.6275, 0.6392, 0.4344], ["O", 0.2469, 0.7139, 0.6707], ["O", 0.7564, 0.9343, 0.6828], ["O", 0.822, 0.0354, 0.5519], ["O", 0.3447, 0.2589, 0.9261], ["B", 0.1372, 0.1132, 0.4884], ["O", 0.0186, 0.7899, 0.8289], ["Ga", 0.1093, 0.4735, 0.6015], ["O", 0.7655, 0.7224, 0.9092], ["O", 0.4248, 0.5681, 0.5704], ["O", 0.0197, 0.8092, 0.9508], ["O", 0.5803, 0.1858, 0.586], ["O", 0.6441, 0.1591, 0.9936], ["B", 0.5295, 0.9276, 0.7408], ["O", 0.2467, 0.4703, 0.5784], ["O", 0.414, 0.4445, 0.5066], ["O", 0.9964, 0.2096, 0.8242], ["O", 0.8392, 0.7359, 0.8501], ["B", 0.8476, 0.6908, 0.8881], ["B", 0.5873, 0.1226, 0.9639], ["O", 0.1287, 0.5759, 0.8246], ["B", 0.6433, 0.6064, 0.4706], ["O", 0.0642, 0.7259, 0.5267], ["O", 0.2617, 0.4306, 0.9355], ["B", 0.9417, 0.7127, 0.8309], ["O", 0.0914, 0.6063, 0.9791], ["O", 0.4721, 0.9489, 0.885], ["B", 0.0052, 0.0733, 0.6675], ["O", 0.9315, 0.7448, 0.6711], ["Ga", 0.5635, 0.4254, 0.5209], ["Ga", 0.6877, 0.7632, 0.9498], ["B", 0.9136, 0.6366, 0.6591], ["O", 0.901, 0.8801, 0.7407], ["B", 0.0541, 0.3468, 0.9048], ["Ga", 0.1833, 0.6925, 0.7579], ["O", 0.451, 0.9059, 0.7695], ["O", 0.4136, 0.8121, 0.6854], ["B", 0.0304, 0.5433, 0.8105], ["O", 0.8769, 0.8872, 0.5134], ["O", 0.0507, 0.6643, 0.7427], ["O", 0.303, 0.5299, 0.8493], ["O", 0.612, 0.5135, 0.5573], ["B", 0.1967, 0.9174, 0.7985], ["O", 0.7852, 0.8762, 0.9652], ["B", 0.6522, 0.7145, 0.5276], ["O", 0.3136, 0.2903, 0.4813], ["Ga", 0.0557, 0.238, 0.6142], ["O", 0.2835, 0.6205, 0.7902], ["O", 0.1992, 0.9535, 0.6653], ["O", 0.2482, 0.3355, 0.6925], ["B", 0.1228, 0.8515, 0.9426], ["O", 0.7937, 0.9127, 0.4541], ["O", 0.9311, 0.4576, 0.7367], ["O", 0.9779, 0.121, 0.5792], ["O", 0.9906, 0.5541, 0.5834], ["Ga", 0.3761, 0.7533, 0.778], ["Ga", 0.1063, 0.074, 0.5564], ["O", 0.2341, 0.8231, 0.7826], ["O", 0.9396, 0.5488, 0.6794], ["B", 0.316, 0.7517, 0.4889], ["O", 0.3507, 0.2602, 0.5446], ["Ga", 0.0979, 0.2097, 0.8608], ["O", 0.014, 0.4243, 0.93], ["O", 0.9598, 0.2834, 0.7633], ["O", 0.1213, 0.3794, 0.4555], ["O", 0.5422, 0.9043, 0.594], ["B", 0.2045, 0.0524, 0.8445], ["O", 0.5017, 0.0193, 0.6523], ["O", 0.5549, 0.9462, 0.8253], ["B", 0.7882, 0.0295, 0.4501], ["B", 0.0717, 0.0443, 0.9613], ["O", 0.6064, 0.5012, 0.4769], ["O", 0.2066, 0.791, 0.9304], ["Ga", 0.3273, 0.9353, 0.5713], ["O", 0.3774, 0.0672, 0.5894], ["Ga", 0.3168, 0.2066, 0.5905], ["O", 0.5115, 0.0112, 0.7174], ["O", 0.6961, 0.6774, 0.4938], ["Ga", 0.3055, 0.5396, 0.5361], ["O", 0.1067, 0.0275, 0.8633], ["B", 0.3337, 0.7458, 0.6948], ["B", 0.7154, 0.8699, 0.6562], ["Ga", 0.0736, 0.8197, 0.5632], ["Ga", 0.3815, 0.2949, 0.6746], ["B", 0.4987, 0.8756, 0.8045], ["O", 0.5962, 0.0177, 0.9535], ["O", 0.3848, 0.8876, 0.9752], ["O", 0.5049, 0.3728, 0.6838], ["O", 0.6643, 0.9261, 0.8789], ["O", 0.0933, 0.644, 0.4395], ["B", 0.157, 0.3744, 0.6771], ["O", 0.8138, 0.2217, 0.5712], ["O", 0.0178, 0.3467, 0.5812], ["O", 0.1441, 0.9615, 0.9485], ["O", 0.2137, 0.158, 0.5133], ["O", 0.9312, 0.096, 0.7748], ["O", 0.7784, 0.8532, 0.6238], ["B", 0.8698, 0.1285, 0.5678], ["O", 0.9979, 0.4801, 0.4894], ["B", 0.5255, 0.076, 0.4953], ["B", 0.4727, 0.0677, 0.6867], ["B", 0.4384, 0.8932, 0.4966], ["Ga", 0.9867, 0.7728, 0.717], ["O", 0.1085, 0.872, 0.718], ["O", 0.3686, 0.0697, 0.9398], ["O", 0.3759, 0.9254, 0.525], ["O", 0.8658, 0.9726, 0.822], ["Ga", 0.5262, 0.0559, 0.6007], ["O", 0.3381, 0.8427, 0.612], ["O", 0.7519, 0.025, 0.7704], ["Ga", 0.0144, 0.983, 0.7482], ["O", 0.1245, 0.1234, 0.9808], ["O", 0.5133, 0.1988, 0.9488], ["Ga", 0.2247, 0.4858, 0.8891], ["Ga", 0.8768, 0.356, 0.5635], ["O", 0.8827, 0.3807, 0.4484], ["O", 0.3539, 0.3095, 0.6232], ["O", 0.4999, 0.1483, 0.469], ["B", 0.5804, 0.1954, 0.5482], ["B", 0.9708, 0.3959, 0.7651], ["B", 0.9678, 0.2034, 0.7891], ["O", 0.963, 0.0383, 0.9567], ["B", 0.2317, 0.6806, 0.9318], ["O", 0.589, 0.6502, 0.6006], ["O", 0.8777, 0.5152, 0.9598], ["B", 0.4073, 0.1714, 0.9368], ["O", 0.8623, 0.6308, 0.6255], ["Ga", 0.0819, 0.7429, 0.4786], ["O", 0.9109, 0.916, 0.8876], ["Ga", 0.4739, 0.9362, 0.9356], ["O", 0.3197, 0.7098, 0.731], ["O", 0.0938, 0.9599, 0.7908], ["O", 0.8986, 0.3218, 0.9732], ["Ga", 0.3767, 0.4653, 0.6093], ["O", 0.7145, 0.7757, 0.5503], ["O", 0.5591, 0.0941, 0.5304], ["O", 0.9427, 0.6113, 0.8152], ["O", 0.1914, 0.483, 0.5067], ["B", 0.3728, 0.3879, 0.477], ["O", 0.2573, 0.9711, 0.8244], ["B", 0.9877, 0.4799, 0.7048], ["O", 0.2267, 0.7927, 0.4678], ["O", 0.3831, 0.4132, 0.4408], ["O", 0.0014, 0.1754, 0.6564], ["O", 0.619, 0.8628, 0.7432], ["O", 0.1462, 0.5867, 0.6359], ["O", 0.4157, 0.7997, 0.4773], ["O", 0.1736, 0.9383, 0.5647], ["O", 0.0209, 0.442, 0.7952], ["O", 0.3386, 0.552, 0.6496], ["B", 0.8869, 0.8848, 0.4768], ["B", 0.2435, 0.6043, 0.6506], ["Ga", 0.9319, 0.859, 0.6272], ["B", 0.9088, 0.4065, 0.4853], ["B", 0.1115, 0.4456, 0.4864], ["B", 0.8419, 0.032, 0.7902], ["O", 0.5201, 0.9627, 0.4826], ["O", 0.1728, 0.1641, 0.5916], ["O", 0.9698, 0.9784, 0.654], ["O", 0.1631, 0.6122, 0.9102], ["O", 0.4107, 0.1552, 0.6889], ["B", 0.2949, 0.2368, 0.5146], ["O", 0.0299, 0.2399, 0.9051], ["Ga", 0.6512, 0.7911, 0.5962], ["O", 0.0868, 0.4327, 0.7003], ["B", 0.5613, 0.939, 0.8641], ["B", 0.2412, 0.572, 0.822], ["O", 0.3793, 0.3704, 0.981], ["O", 0.6676, 0.4641, 0.6581]]}, "structure_after_r2scan": {"lattice_angstrom": [[12.219, 0.0, 0.0], [0.0, 12.219, 0.0], [0.0, 0.0, 36.099]], "sites_fractional": [["In", 0.0231, 0.0067, 0.428], ["In", 0.2359, 0.2601, 0.4276], ["In", 0.0113, 0.4784, 0.4244], ["In", 0.2229, 0.7145, 0.4146], ["In", 0.5293, 0.0305, 0.4258], ["In", 0.7946, 0.233, 0.4255], ["In", 0.5186, 0.4835, 0.4221], ["In", 0.7312, 0.7494, 0.4164], ["As", 0.1307, 0.375, 0.375], ["As", 0.3723, 0.1307, 0.3858], ["As", 0.1265, 0.876, 0.3802], ["As", 0.3847, 0.6153, 0.3821], ["As", 0.643, 0.3529, 0.3838], ["As", 0.9016, 0.1188, 0.3762], ["As", 0.614, 0.8851, 0.3788], ["As", 0.8765, 0.6201, 0.3848], ["In", 0.0052, 0.2553, 0.3348], ["In", 0.256, 0.0048, 0.3398], ["In", 0.9954, 0.7481, 0.3397], ["In", 0.2559, 0.5037, 0.3369], ["In", 0.4985, 0.2478, 0.3403], ["In", 0.7544, 0.0038, 0.3384], ["In", 0.4959, 0.7489, 0.3381], ["In", 0.7501, 0.4981, 0.3407], ["As", 0.125, 0.125, 0.2962], ["As", 0.375, 0.375, 0.2962], ["As", 0.125, 0.625, 0.2962], ["As", 0.375, 0.875, 0.2962], ["As", 0.625, 0.125, 0.2962], ["As", 0.875, 0.375, 0.2962], ["As", 0.625, 0.625, 0.2962], ["As", 0.875, 0.875, 0.2962], ["In", 0.0, 0.0, 0.2539], ["In", 0.25, 0.25, 0.2539], ["In", 0.0, 0.5, 0.2539], ["In", 0.25, 0.75, 0.2539], ["In", 0.5, 0.0, 0.2539], ["In", 0.75, 0.25, 0.2539], ["In", 0.5, 0.5, 0.2539], ["In", 0.75, 0.75, 0.2539], ["As", 0.125, 0.375, 0.2115], ["As", 0.375, 0.125, 0.2115], ["As", 0.125, 0.875, 0.2115], ["As", 0.375, 0.625, 0.2115], ["As", 0.625, 0.375, 0.2115], ["As", 0.875, 0.125, 0.2115], ["As", 0.625, 0.875, 0.2115], ["As", 0.875, 0.625, 0.2115], ["In", 0.0, 0.25, 0.1692], ["In", 0.25, 0.0, 0.1692], ["In", 0.0, 0.75, 0.1692], ["In", 0.25, 0.5, 0.1692], ["In", 0.5, 0.25, 0.1692], ["In", 0.75, 0.0, 0.1692], ["In", 0.5, 0.75, 0.1692], ["In", 0.75, 0.5, 0.1692], ["As", 0.125, 0.125, 0.1269], ["As", 0.375, 0.375, 0.1269], ["As", 0.125, 0.625, 0.1269], ["As", 0.375, 0.875, 0.1269], ["As", 0.625, 0.125, 0.1269], ["As", 0.875, 0.375, 0.1269], ["As", 0.625, 0.625, 0.1269], ["As", 0.875, 0.875, 0.1269], ["In", 0.0032, 0.9946, 0.0848], ["In", 0.2452, 0.2544, 0.0837], ["In", 0.0036, 0.4951, 0.0844], ["In", 0.252, 0.7504, 0.0844], ["In", 0.4986, 0.0002, 0.0841], ["In", 0.7533, 0.2464, 0.0843], ["In", 0.4994, 0.503, 0.0846], ["In", 0.7359, 0.765, 0.0856], ["As", 0.122, 0.3731, 0.038], ["As", 0.3716, 0.1287, 0.0425], ["As", 0.1413, 0.8854, 0.0407], ["As", 0.3632, 0.6143, 0.0411], ["As", 0.638, 0.39, 0.0432], ["As", 0.8624, 0.1029, 0.0438], ["As", 0.5897, 0.8529, 0.0419], ["As", 0.8734, 0.636, 0.0495], ["In", 0.9958, 0.2236, 0.0063], ["In", 0.2689, 0.0081, 0.9913], ["In", 0.0219, 0.7328, 0.0112], ["In", 0.2373, 0.5094, 0.9921], ["In", 0.4963, 0.2724, 0.0091], ["In", 0.7086, 0.9914, 0.0059], ["In", 0.4418, 0.7248, 0.9857], ["In", 0.746, 0.5349, 0.0035], ["O", 0.924, 0.6258, 0.896], ["O", 0.5467, 0.6625, 0.5371], ["Ga", 0.9853, 0.9169, 0.8447], ["B", 0.5607, 0.398, 0.659], ["O", 0.4479, 0.7448, 0.8185], ["Ga", 0.7679, 0.8713, 0.8608], ["O", 0.5313, 0.7885, 0.9417], ["O", 0.1198, 0.3387, 0.6418], ["O", 0.8497, 0.3485, 0.5151], ["O", 0.6119, 0.7908, 0.6557], ["O", 0.0665, 0.7783, 0.6171], ["O", 0.8845, 0.0665, 0.4586], ["O", 0.8082, 0.4517, 0.5917], ["B", 0.8881, 0.5304, 0.5991], ["O", 0.7024, 0.0723, 0.4386], ["Ga", 0.0026, 0.5805, 0.9359], ["B", 0.1193, 0.9263, 0.6974], ["Ga", 0.1986, 0.8051, 0.6391], ["B", 0.9106, 0.4047, 0.9574], ["O", 0.5196, 0.4119, 0.6224], ["Ga", 0.4676, 0.842, 0.6451], ["O", 0.1465, 0.1091, 0.4527], ["O", 0.2117, 0.1407, 0.8485], ["O", 0.5999, 0.262, 0.531], ["Ga", 0.7301, 0.9078, 0.7335], ["O", 0.9806, 0.836, 0.461], ["B", 0.8669, 0.9173, 0.5486], ["Ga", 0.6576, 0.4841, 0.6106], ["Ga", 0.8911, 0.9034, 0.939], ["O", 0.065, 0.0415, 0.5088], ["O", 0.6381, 0.6456, 0.9833], ["O", 0.0599, 0.0246, 0.7074], ["O", 0.1067, 0.3657, 0.8781], ["O", 0.9298, 0.8661, 0.5755], ["B", 0.534, 0.5852, 0.5669], ["B", 0.3226, 0.3446, 0.9483], ["O", 0.2995, 0.6541, 0.5163], ["O", 0.3019, 0.6363, 0.9528], ["O", 0.6284, 0.6228, 0.4373], ["O", 0.2393, 0.6885, 0.6718], ["O", 0.7416, 0.9203, 0.6844], ["O", 0.816, 0.0143, 0.5551], ["O", 0.3312, 0.2515, 0.9276], ["B", 0.146, 0.0934, 0.4904], ["O", 0.9968, 0.7727, 0.83], ["Ga", 0.1057, 0.4496, 0.6018], ["O", 0.7526, 0.717, 0.9118], ["O", 0.4226, 0.5473, 0.5724], ["O", 0.0057, 0.8022, 0.9513], ["O", 0.5755, 0.1616, 0.5893], ["O", 0.6344, 0.1511, 0.993], ["B", 0.5126, 0.8987, 0.7429], ["O", 0.2444, 0.4464, 0.5795], ["O", 0.4161, 0.4244, 0.5085], ["O", 0.9792, 0.193, 0.8242], ["O", 0.8181, 0.7218, 0.8517], ["B", 0.8311, 0.6807, 0.89], ["B", 0.575, 0.1138, 0.9639], ["O", 0.1015, 0.5496, 0.8262], ["B", 0.6461, 0.5853, 0.473], ["O", 0.0578, 0.7037, 0.5286], ["O", 0.2485, 0.4225, 0.9368], ["B", 0.9189, 0.6965, 0.832], ["O", 0.0789, 0.5995, 0.98], ["O", 0.4527, 0.9353, 0.8856], ["B", 0.0003, 0.049, 0.6699], ["O", 0.9154, 0.7231, 0.6725], ["Ga", 0.5648, 0.4013, 0.5221], ["Ga", 0.6733, 0.7578, 0.9522], ["B", 0.9044, 0.6162, 0.6586], ["O", 0.8811, 0.8597, 0.7429], ["B", 0.0364, 0.3338, 0.9056], ["Ga", 0.1612, 0.6826, 0.7565], ["O", 0.435, 0.8724, 0.7713], ["O", 0.4082, 0.7818, 0.6876], ["B", 0.0029, 0.5251, 0.8105], ["O", 0.872, 0.8725, 0.5143], ["O", 0.0275, 0.6424, 0.7454], ["O", 0.2799, 0.5173, 0.8497], ["O", 0.6092, 0.4887, 0.5592], ["B", 0.1777, 0.8985, 0.8008], ["O", 0.7722, 0.8703, 0.9669], ["B", 0.6534, 0.6925, 0.5298], ["O", 0.318, 0.2696, 0.4827], ["Ga", 0.0533, 0.2152, 0.616], ["O", 0.2526, 0.6023, 0.7907], ["O", 0.1904, 0.9236, 0.6701], ["O", 0.2436, 0.3166, 0.6943], ["B", 0.1084, 0.8441, 0.9423], ["O", 0.7943, 0.8962, 0.4544], ["O", 0.9165, 0.4341, 0.7335], ["O", 0.9739, 0.0956, 0.5826], ["O", 0.9865, 0.531, 0.5841], ["Ga", 0.3529, 0.7237, 0.7816], ["Ga", 0.1017, 0.0516, 0.5587], ["O", 0.2156, 0.8054, 0.7846], ["O", 0.9367, 0.5269, 0.677], ["B", 0.3136, 0.7303, 0.4912], ["O", 0.3559, 0.2391, 0.5462], ["Ga", 0.0759, 0.1902, 0.8623], ["O", 0.0, 0.4133, 0.931], ["O", 0.9358, 0.2633, 0.7633], ["O", 0.1184, 0.3561, 0.457], ["O", 0.5355, 0.8802, 0.5968], ["B", 0.184, 0.0344, 0.8468], ["O", 0.4898, 0.9945, 0.655], ["O", 0.5385, 0.9177, 0.8265], ["B", 0.7898, 0.0137, 0.4509], ["B", 0.0582, 0.0368, 0.9606], ["O", 0.6086, 0.4799, 0.4785], ["O", 0.1919, 0.7819, 0.9309], ["Ga", 0.3206, 0.9118, 0.5734], ["O", 0.3713, 0.0436, 0.5915], ["Ga", 0.315, 0.1848, 0.5914], ["O", 0.4914, 0.9835, 0.7203], ["O", 0.7002, 0.6541, 0.4967], ["Ga", 0.3052, 0.5173, 0.5376], ["O", 0.0833, 0.0119, 0.8645], ["B", 0.3243, 0.7206, 0.6965], ["B", 0.7056, 0.8514, 0.6582], ["Ga", 0.0656, 0.7959, 0.5654], ["Ga", 0.3763, 0.2741, 0.6761], ["B", 0.4785, 0.8466, 0.807], ["O", 0.5812, 0.0084, 0.9541], ["O", 0.3708, 0.8801, 0.9762], ["O", 0.5009, 0.3511, 0.6859], ["O", 0.6454, 0.9149, 0.8808], ["O", 0.0924, 0.6267, 0.4413], ["B", 0.1521, 0.3545, 0.6787], ["O", 0.8118, 0.2005, 0.5744], ["O", 0.0157, 0.3227, 0.5824], ["O", 0.1301, 0.9541, 0.9475], ["O", 0.2304, 0.1267, 0.5141], ["O", 0.9128, 0.0761, 0.7758], ["O", 0.7694, 0.8363, 0.6259], ["B", 0.8658, 0.106, 0.571], ["O", 0.0008, 0.4577, 0.4933], ["B", 0.5243, 0.0522, 0.4983], ["B", 0.4606, 0.043, 0.6892], ["B", 0.4364, 0.8692, 0.4992], ["Ga", 0.962, 0.7496, 0.7194], ["O", 0.0898, 0.8418, 0.7209], ["O", 0.3559, 0.0624, 0.9407], ["O", 0.3738, 0.898, 0.5279], ["O", 0.8442, 0.9564, 0.8229], ["Ga", 0.5193, 0.0314, 0.6031], ["O", 0.3296, 0.8212, 0.6148], ["O", 0.7317, 0.0094, 0.7711], ["Ga", 0.9952, 0.9613, 0.7503], ["O", 0.112, 0.1158, 0.98], ["O", 0.5014, 0.1909, 0.949], ["Ga", 0.2067, 0.4732, 0.8903], ["Ga", 0.8746, 0.3332, 0.5648], ["O", 0.8825, 0.3693, 0.4502], ["O", 0.3496, 0.2867, 0.6249], ["O", 0.5027, 0.1266, 0.4723], ["B", 0.5782, 0.1718, 0.5513], ["B", 0.9477, 0.3759, 0.7638], ["B", 0.9478, 0.1851, 0.7894], ["O", 0.9493, 0.0304, 0.9568], ["B", 0.2164, 0.6714, 0.9324], ["O", 0.5885, 0.6265, 0.6022], ["O", 0.8672, 0.5075, 0.9611], ["B", 0.3946, 0.1641, 0.9376], ["O", 0.8557, 0.6121, 0.6245], ["Ga", 0.0798, 0.7244, 0.4809], ["O", 0.8915, 0.9033, 0.8884], ["Ga", 0.459, 0.9276, 0.9362], ["O", 0.3018, 0.6907, 0.7329], ["O", 0.0747, 0.9408, 0.7929], ["O", 0.8853, 0.3149, 0.9753], ["Ga", 0.3734, 0.4427, 0.6107], ["O", 0.7122, 0.7567, 0.5527], ["O", 0.5557, 0.0701, 0.5338], ["O", 0.9172, 0.5954, 0.8163], ["O", 0.1966, 0.4571, 0.507], ["B", 0.3727, 0.3699, 0.4788], ["O", 0.2364, 0.9515, 0.8274], ["B", 0.9801, 0.4588, 0.7034], ["O", 0.2245, 0.7747, 0.4705], ["O", 0.3804, 0.399, 0.4427], ["O", 0.0049, 0.1508, 0.6589], ["O", 0.6051, 0.8383, 0.7453], ["O", 0.1419, 0.5648, 0.6352], ["O", 0.4139, 0.776, 0.4795], ["O", 0.1665, 0.9144, 0.5667], ["O", 0.9882, 0.4253, 0.7947], ["O", 0.3321, 0.5268, 0.6514], ["B", 0.8863, 0.8684, 0.478], ["B", 0.2377, 0.5804, 0.6511], ["Ga", 0.9224, 0.8396, 0.6285], ["B", 0.9095, 0.3887, 0.4876], ["B", 0.1124, 0.4219, 0.488], ["B", 0.8213, 0.015, 0.7909], ["O", 0.5164, 0.9404, 0.4853], ["O", 0.1702, 0.1441, 0.5922], ["O", 0.9603, 0.9553, 0.6571], ["O", 0.1479, 0.6018, 0.9112], ["O", 0.4059, 0.1354, 0.6918], ["B", 0.304, 0.2121, 0.5156], ["O", 0.0055, 0.2285, 0.9055], ["Ga", 0.6461, 0.7689, 0.5982], ["O", 0.0815, 0.4145, 0.7015], ["B", 0.5426, 0.9214, 0.8653], ["B", 0.2133, 0.5533, 0.8226], ["O", 0.372, 0.3671, 0.9812], ["O", 0.6657, 0.4396, 0.6598]]}, "definitions": "The barrier for holes is the channel's valence edge less the insulator's, and that for electrons is the insulator's conduction edge less the channel's. By our own rule, the glass's valence edge passes over one filled level for every 20 anions, which in oxides usually puts it 0.2 to 0.7 eV under the highest, and with nitrogen can put it further. Its conduction edge passes over up to as many empty levels that are spread over fewer than ten atoms.", "run_times": ["r²SCAN and HSE06 on the channel's crystal in our DFT code (8 atoms): 52 s on 16 vCPUs (AMD EPYC).", "melt, quench and vibrations of the glass with PET-MAD, 6 runs (125 atoms): 2,158 to 3,386 s each on 4 vCPUs (AMD EPYC).", "r²SCAN relaxation of the glass in our DFT code, 6 runs (125 atoms): 205 to 811 s each on 16 vCPUs (AMD EPYC, Intel Xeon).", "levels of the glass in our DFT code, once with HSE06 and twice with dielectric-dependent PBE0, 6 runs (125 atoms): 286 to 542 s each on 16 vCPUs (AMD EPYC).", "melt and quench of the insulator on the channel with PET-MAD, 10 runs (295 atoms): 752 to 2,390 s each on 16 vCPUs (AMD EPYC, Intel Xeon).", "r²SCAN relaxation of the stack in our DFT code, 10 runs (295 atoms): 322 to 538 s each on 16 vCPUs (AMD EPYC, Intel Xeon)."]}